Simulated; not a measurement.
{"formula": "Sr2UVS6", "space_group": "P-1", "property": "Bader charges", "method": {"name": "r²SCAN, with Bader's analysis of the density", "program": "our DFT code", "known_error": "In our tests on over 100 crystals, our DFT code's and VASP's mean charges of an element differed by 0.01 e in the median, and by about 0.3 e at most, in perchlorates, where our DFT code's match a calculation with all the electrons."}, "notes": ["A Bader charge is not an oxidation state: in a salt it's usually smaller, and in an alloy it also counts how the atoms share the space.", "Our own script averages the atoms' charges, and gives any maximum of the density on a bond between two like atoms of a non-metal or metalloid to those atoms.", "The values leave out spin–orbit coupling.", "The remaining notes are on the crystal's structure and ground state.", "A partly filled 5f shell has several states in r²SCAN, and a calculation can end in one that is up to 0.1 eV per atom above the lowest, with another gap and another ranking of the magnetic orders. An order of the 5f electrons can distort a crystal far more here than it really does: in our tests it strained a cubic one by 3.5%.", "The ground state's moments on uranium are the spins alone, without the orbital moments that spin–orbit coupling brings. The real moments on uranium, and their order, may be quite different, or they may vanish.", "r²SCAN puts the filled 5f levels of uranium too high and the empty ones too low, so the real gap may be much wider than r²SCAN's.", "r²SCAN can choose the wrong magnetic order, or give one to a crystal that really has none."], "structure": {"cell": {"a": 6.865, "b": 6.893, "c": 6.897, "alpha": 90.74, "beta": 119.57, "gamma": 118.66}, "sites": [["Sr", "2i", 0.4949, 0.7286, 0.257], ["U", "1a", 0, 0, 0], ["V", "1g", 0, 0.5, 0.5], ["S", "2i", 0.0119, 0.321, 0.8055], ["S", "2i", 0.0749, 0.8327, 0.7217], ["S", "2i", 0.4843, 0.7059, 0.6932]], "relaxed_in": "r²SCAN", "starting_structure": "a calculated one from the Alexandria database"}, "values": {"mean_charges_e": {"Sr": 1.59, "U": 2.13, "V": 1.59, "S": -1.15}, "mean_basin_volumes_Å3": {"Sr": 19.8, "U": 18.0, "V": 9.7, "S": 28.0}}, "ground_state": {"method": "r²SCAN", "program": "our DFT code", "energy_above_hull_meV_per_atom": 43, "magnetic_order": "ferromagnetic"}, "notes_on_the_results": {"notes": ["The remaining notes are on the crystal's structure and ground state.", "The crystal's relaxation began in space group R-3 with 10 atoms in the primitive cell, and didn't keep that symmetry."]}, "run_times": {"this_property": ["Our DFT code, r²SCAN single point with Bader charges (20 atoms, 128 k-points, spin-polarised): 2.9 min on 16 vCPUs (Intel Xeon)."]}}